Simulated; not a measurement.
{"formula": "Sr3Cu2Cd2P4", "space_group": "P-3m1", "property": "refractive index and optical absorption", "method": {"name": "r²SCAN by independent particles, moved to HSE06's gap, without excitons, local fields, phonons or spin–orbit coupling", "program": "dft", "known_error": "In our tests on 54 crystals with direct gaps over 1.2 eV, it missed the refractive index measured below the gap by 3% on average, while Abbe numbers were about a quarter too high, and absorption near the edge was often only half the measured."}, "notes": ["The onsets share the error of HSE06's gap. In our tests on 80 compounds of Cu or Ag, HSE06 missed the measured gap by 0.35 eV on average, and was usually too narrow."], "caution": "Some of these results are doubtful; see the notes after them.", "structure": {"cell": {"a": 4.218, "c": 15.802}, "sites": [["Sr", "1a", 0, 0, 0], ["Sr", "2c", 0, 0, 0.2643], ["Cu", "2d", "1/3", "2/3", 0.1329], ["Cd", "2d", "1/3", "2/3", 0.5621], ["P", "2d", "1/3", "2/3", 0.3838], ["P", "2d", "1/3", "2/3", 0.8678]], "relaxed_in": "r²SCAN", "starting_structure": "a calculated one, made by putting other elements into a structure from the Materials Project or the Crystallography Open Database and relaxing it with the learned potential PET-OMat"}, "values": {"refractive_index_at_long_wavelengths": 3.11, "electronic_permittivity": 9.67, "refractive_index_at_589_nm": 3.78, "refractive_index_at_589_nm_by_polarisation": {"across c": 3.88, "along c": 3.56}, "birefringence_at_long_wavelengths": 0.188, "birefringence_at_589_nm": 0.327, "abbe_number": null, "onset_of_direct_absorption_at_1_per_μm_eV": 1.81, "onset_above_band_gap_eV": 0.85, "onset_of_direct_absorption_at_10_per_μm_eV": 2.39, "direct_absorption_at_589_nm_per_μm": 3.6, "efficiency_of_an_ideal_solar_cell_0.5_μm_thick_by_direct_absorption_percent": 17.2}, "ground_state": {"method": "r²SCAN", "program": "dft", "energy_above_hull_meV_per_atom": 17, "magnetic_order": "none"}, "notes_on_the_results": {"notes": ["Every transition is moved up by 0.33 eV, which makes the least direct gap 1.25 eV, as in HSE06. The band gap in HSE06 is 0.96 eV, and without phonons nothing is absorbed between the two.", "The transition across r²SCAN's least direct gap, at Γ, is allowed: its Kane energy 2|p|²/m is 2.36 eV, as a mean over polarisations (3.5 across c and 0.00 along c). That is summed over the 2 transitions within about 0.03 eV of the lowest.", "Direct absorption that is under 1 per μm, but can still matter in a thick piece, begins at the least direct gap of 1.25 eV.", "Some polarisation reaches 1 per μm at 1.37 eV, and at 2.35 eV all of them do, a spread of 0.98 eV. By axis, it is first reached at 1.37 eV across c and 2.35 eV along c. In between, the strongest absorption falls back to 1.0 per μm, at 1.77 eV.", "Up to 8 eV, the mean ε₂, smoothed by 0.1 eV, has peaks of 16 at 3.0 eV and 13 at 4.2 eV.", "Light of 589 nm lies above the direct gap, so the index there is the real part of a complex one, which we haven't tested and which can change fast with the wavelength. The mean index rises by 0.6866 from 656 to 486 nm, for an Abbe number of 4.1, which doesn't count, since the crystal absorbs at or near those wavelengths.", "Sunlight (AM1.5G) offers 50.2 mA/cm² above the band gap of 0.96 eV, of which a film 500 nm thick on a mirror, with no reflection at its front, absorbs 28.3 by direct transitions. With only the radiative loss of a perfect absorber with that gap, a film's efficiency would be 17.2%.", "The remaining notes are on the crystal's structure and ground state.", "At its size, the gap in r²SCAN is typically 20 to 40% too narrow, by our tests, and can be under half the real one."]}, "run_times": {"this_property": ["HSE06 single point with band energies (11 atoms, 98 k-points, bands at 2 k-points): 72 s on 16 vCPUs (Intel Xeon).", "r²SCAN single point with independent-particle optics (11 atoms, 225 k-points, 125 bands, k·p interpolation between the k-points): 2.1 min on 4 vCPUs (Intel Xeon).", "r²SCAN single point with independent-particle optics (11 atoms, 225 k-points, 1 k-point for the optics, 32 empty bands): 56 s on 4 vCPUs (Intel Xeon).", "Together these used 31 vCPU-minutes."]}}